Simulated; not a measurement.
{"formula": "Dy3ONS2", "space_group": "C2/m", "property": "effective masses", "method": {"name": "r²SCAN without spin–orbit coupling or phonons, as the bare bands' conductivity masses, averaged over each edge's carriers at 300 K", "program": "Our DFT code and BoltzTraP2 26.3.1", "known_error": "We have no test with 4f electrons in the core, and in our tests against HSE06 with spin–orbit coupling, r²SCAN's mean masses were 8% off for the electrons of 12 semiconductors and 13% off for the holes of nine, which were mostly too light."}, "notes": ["A carrier's mass is the harmonic mean over directions.", "The distance to the next band is the least at one k-point, among the states within 0.1 eV of the edge.", "Real 4f levels, which are left out, can lie within the gap, and then take the place of a band edge.", "Coordinates of k are in the reciprocal axes of the conventional cell.", "The remaining notes are on the crystal's structure and ground state.", "Dy is calculated as trivalent, with its 4f electrons held in the core, so their moment and levels are left out. Its PAW file is pslibrary's, regenerated with an added f projector that was set by agreement with VASP.", "The gap in r²SCAN is usually too narrow, but the 4f levels that are left out, above all Pr's and Tb's, can really lie inside a wide gap, and make the real one narrower still."], "values": {"electron_mass_mₑ": 1.0, "electron_masses_by_direction_mₑ": {"along b": 0.43, "at 3° from c": 2.3, "at 3° from the normal to the bc plane": 5.8}, "electron_density_of_states_mass_mₑ": 1.6, "effective_density_of_conduction_states_at_300_K_per_cm3": 5.1e+19, "conduction_bottom_at": "zone-boundary point k = (1, 0, 0)", "distance_to_the_next_conduction_band_eV": 0.25, "hole_mass_mₑ": 1.2, "hole_masses_by_direction_mₑ": {"at 10° from a": 0.61, "along b": 1.3, "at 10° from the normal to the ab plane": 6.3}, "hole_density_of_states_mass_mₑ": 2.1, "effective_density_of_valence_states_at_300_K_per_cm3": 7.9e+19, "valence_top_at": "zone-boundary point k = (0, 0, 0.5)", "distance_to_the_next_valence_band_eV": 0.06}, "structure": {"cell": {"a": 15.109, "b": 3.814, "c": 9.506, "beta": 99.61}, "sites": [["Dy", "4i", 0.0526, 0, 0.2631], ["Dy", "4i", 0.1966, 0, 0.6721], ["Dy", "4i", 0.3896, 0, 0.0552], ["O", "4i", 0.4601, 0, 0.8613], ["N", "4i", 0.095, 0, 0.8059], ["S", "4i", 0.2151, 0, 0.1519], ["S", "4i", 0.3653, 0, 0.5295]], "relaxed_in": "r²SCAN", "starting_structure": "a calculated one, made by putting other elements into a structure from the Materials Project or the Crystallography Open Database and relaxing it with the learned potential PET-OMat"}, "ground_state": {"method": "r²SCAN", "program": "our DFT code", "energy_above_hull_meV_per_atom": 7, "magnetic_order_without_4f_moments": "none"}, "run_times": {"this_property": ["Our DFT code, r²SCAN single point with band energies, 5 runs (14 atoms, 36 k-points): from 11 s (bands at 64 k-points) to 24 s (bands at 320 k-points) on 16 vCPUs (Intel Xeon), summing to 89 s.", "Our DFT code, r²SCAN single point with band energies (14 atoms, 36 k-points, bands at 1 k-point): 9 s on 4 vCPUs (Intel Xeon).", "BoltzTraP2, band interpolation and Boltzmann transport (14 atoms, 6 bands, 560 irreducible k-points): 5 s on 4 vCPUs (AMD EPYC).", "Together these used 25 vCPU-minutes."]}}